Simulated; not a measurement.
{"formula": "LaRh2Ge2", "space_group": "P4/nmm", "property": "optical response and colour of a metal", "method": {"name": "r²SCAN", "program": "dft", "known_error": "In our tests on 21 metals, its reflectance near 633 nm missed the measured one by 4 percentage points in the median, but by 19 to 28 in copper, TiN and AuAl₂, and in an earlier test by 38 in VN."}, "notes": ["The spectrum is that of independent particles, without local fields or spin–orbit coupling. The free electrons' damping isn't calculated, but taken as 0.1 eV. The transitions between bands are smeared by 0.1 eV, and their lifetimes, which would smooth peaks and dips, are left out.", "A reflectance is a flat surface's at normal incidence, and the colour is that of its mirror reflection in daylight. They and ε are means over polarisations. The film is free-standing and has that mean ε, and the sunlight is AM1.5G. The sphere is far smaller than the wavelength, and a value for a range is a mean over photon energy.", "r²SCAN misplaces the f levels of La, so the transitions from or to them are unreliable.", "The lowest plasmon is taken as the first energy at which ε₁ rises through zero with an ε₂ under 2, or under 5 if that zero is sharp. The strongest peak of energy loss can lie far higher. Over 8 eV ε₁ often grazes zero, so the plasmon can be many eV wide, and another zero could have counted. Its energy hasn't been tested against measurement."], "caution": "The crystal's structure or ground state is in some doubt; see the notes after the results.", "values": {"unscreened_plasma_energy_of_free_electrons_eV": 4.07, "least_unscreened_plasma_energy_over_polarisations_eV": 2.27, "polarisation_of_plasmon_and_onset": "across c", "lowest_plasmon_eV": 15.1, "interband_onset_eV": null, "reflectance_percent": {"450 nm": 43, "550 nm": 44, "633 nm": 49, "650 nm": 51}, "permittivity_at_633_nm": {"ε1": -1.7, "ε2": 12}, "interband_ε2": {"0.5 eV": 56, "0.75 eV": 51, "1 eV": 47, "1.25 eV": 29, "1.5 eV": 17, "2 eV": 12, "3 eV": 11, "5 eV": 8.1}, "plasmonic_quality_−ε1/ε2_at_633_nm": 0.14, "colour_CIELAB": {"L*": 73, "a*": 2, "b*": 1, "C*": 2}, "sunlight_absorbed_by_an_opaque_piece_percent": 43, "daylight_through_a_10_nm_film_percent": 35, "width_of_hyperbolic_range_eV": 0.0, "absorption_of_a_small_sphere_in_water_um2_per_um3": {"400 to 700 nm": 20, "700 to 1350 nm": 6.1}, "mean_interband_ε2_from_800_to_2500_nm": 40}, "structure": {"origin_choice": 2, "cell": {"a": 4.301, "c": 10.059}, "sites": [["La", "2c", 0.25, 0.25, 0.2565], ["Rh", "2a", 0.75, 0.25, 0], ["Rh", "2c", 0.25, 0.25, 0.6257], ["Ge", "2b", 0.75, 0.25, 0.5], ["Ge", "2c", 0.25, 0.25, 0.8726]], "relaxed_in": "r²SCAN", "starting_structure": "a calculated one from the Alexandria database"}, "ground_state": {"method": "r²SCAN", "program": "dft", "energy_above_hull_meV_per_atom": 21, "magnetic_order": "none"}, "notes_on_the_results": {"notes": ["The free electrons' plasma energy is 4.07 eV (4.7 across c and 2.3 along c). The plasmon is given for light polarised across c, where the crystal conducts best. That polarisation's ε₁ first rises through zero at 2.14 eV, but with an ε₂ of 13 that is too damped to count as a plasmon. The lowest zero that is sharp, or has little loss, is the plasmon at 15.10 eV.", "Up to 8 eV, the mean ε₂ of the transitions between bands has local peaks of 61 at 0.6 eV and 9.9 at 4.7 eV. For light polarised across c, the ε₂ of the transitions between bands is already over 1 at 0.3 eV, the lowest energy that is looked at, so no onset is given. A clear window, in which it stays under 1 just above the plasmon, is looked for only where the plasmon lies under 5 eV.", "At 633 nm, depending on the polarisation, it reflects 50% across c and 47% along c, a contrast of 3 points.", "The absorption of a small sphere of it in water has no strong, clear peak between 0.5 and 5 eV, but rises to 53 μm² per μm³ by 5 eV. The sphere's plasmon needs ε₁ near −3.5 and a small ε₂.", "From 4.81 eV to 6.36 eV, ε₁ is negative for one polarisation and positive for another, and that is the widest of several such stretches. But to count as hyperbolic it has to be larger in size than ε₂ in both, and no such range is 0.05 eV wide. Within that stretch it comes nearest at 5.24 eV, where ε is 2.0 + 6.8i across c and −1.9 + 8.4i along c.", "The remaining notes are on the crystal's structure and ground state.", "The crystal lies 21 meV per atom above another structure of this formula, one from the Materials Project in space group I4/mmm."]}, "run_times": {"this_property": ["r²SCAN single point with independent-particle optics (10 atoms, 294 k-points, 147-point k-mesh for the optics, 175 bands, k·p interpolation between the k-points): 79 s on 4 vCPUs (AMD EPYC)."]}}